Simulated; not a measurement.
{"series": "Selective deposition: Hf(OiPr)₄ [tetraisopropoxohafnium], with no inhibitor, on two surfaces. The first is bare Cu(111), and the second is each member in turn", "what_changes": "the second surface", "about": "These values are gathered from the members' own records, and the series may have further members that aren't given here. A pair of members is compared in the methods that have both. The methods disagree on it if two put it in opposite orders, each by more than any stated margin, and it's otherwise too close to tell if one is within that margin. Signs are counted likewise. A percentage is null where the mean size is within the margin. Agreement between methods doesn't show that they're right.", "quantities": [{"quantity": "log₁₀ of the precursor's uptake on the first surface over that on the second, at 250 °C", "methods_and_checks": ["Plane-wave PAW DFT, on periodic slabs. Learned potentials quenched any glass and proposed the poses and paths, and r²SCAN+rVV10 refined the lowest, so it gives the structures, bond lengths and charges. The other functionals' energies are single points on those structures, with hybrids only where the slab has a gap. A lower pose or path may exist, and only a few sorts of first reaction were searched. Rates are by transition-state theory, with the precursor at 10 Pa, and some vibrations only estimated. They can't exceed the collisions, so methods that reach that limit agree whatever their barriers. The precursor's uptake is how often an empty site gains it for at least a second. Where the bound molecule stays that long, every collision is assumed to count, less any that a calculated saddle before that state turns back. Otherwise it's the collisions times the chance of its likeliest reaction that leaves its central atom there. It has a range where a product can fall back or carry that atom off, or where the whole molecule, if it ignored its neighbours, would fill most sites but leaves within a second, as the further step that uses that state up takes a second or no time. Where r²SCAN+rVV10 has a by-product leave within that second, its calculated exit is the further step, and gives no range. A method that gives a member such a range has no value for it, so the tallies leave it out, and can overstate the agreement. An H that splits off on a metal is assumed not to return. rev-vdW-DF2 and optB88-vdW are close kin, so their agreement shows little. A star marks what is bound to the surface, and ·H a molecule or ligand that has taken up a hydrogen. This method's transition states missed our check against measurements: r²SCAN+rVV10 put 18 of 19, mostly of small molecules on silicon and metals, lower against the gas than experiments do, and was off by 0.38 eV on average (76% of their mean size, or 3.7 decades in a rate at 250 °C), and rev-vdW-DF2 by 0.30 eV (59%). A second check judged r²SCAN+rVV10's mean errors by pass marks that we fixed beforehand. Its measurements are mostly of small molecules, and its desorptions mostly of weakly bound ones, near 200 K. The 55 free-energy barriers to desorption from metals were 22% off, mostly too high, which passes, but is no better than guessing one value for all (rev-vdW-DF2 was 30% off, mostly too low, and misses). Without Au and Ag r²SCAN+rVV10's error is 32%, which would miss. The 31 on bare oxides and graphite were 18% off, which passes (rev-vdW-DF2 was 29% off, and misses). The 20 prefactors of desorption were 1.5 decades off, mostly too high, which only just passes, but is no better than guessing one value for all. The 16 free-energy barriers to a first reaction on metals were 26% off, mostly too low, which misses (rev-vdW-DF2 was 26% off, mostly too low, and misses). The 14 free-energy barriers to a layer's decomposition on metals were 51% off, mostly too high, which misses, and is no better than guessing one value for all (rev-vdW-DF2 was 50% off, and misses). The worst was four times too high, in a perfect layer that left its fragments no free site, and 3 more layers gave no value. The 10 chances that a precursor reacts at a collision were 4.2 decades off, too high in 8, which misses, and is no better than guessing one value for all (rev-vdW-DF2 was 4.0 decades off, too high in 8, and misses). About half of those references are our estimates from the dose that saturates a face, whereas the calculation is for its best site. The 12 chances that H₂ or CH₄ reacts at a collision with a metal were 1.6 decades off, too high in 12, which passes (rev-vdW-DF2 was 1.0 decades off, too high in 10, and passes). The 43 full layers' densities were 27% off, which misses. On metals the outcome was right for 42 of 43 molecules that react on heating, and 18 of 27 that leave whole, which misses. Another 5 of its slowest cases hadn't ended. No rate was checked for a precursor of Mo, Ru or Hf, on a native oxide, or for any precursor on a layer. Such calculations failed our test of whether they predict a measured selectivity. A kinetic rule, which we fixed beforehand, turned their energies into a call of growth on one surface, on the other, or with no selectivity. It was right for 22 of 50 published cases (44%), where always saying “no selectivity” is right for 25. Of the 25 selective cases it got 6 and had 3 backwards, and it called 9 of the other 25 selective. Where all the functionals agreed it was right for 19 of 38. On 24 further cases it got 11, as does that same guess. This tests the slabs, the energies and that rule together, and says nothing of any one energy's accuracy. The simpler comparisons of rates that are given here weren't tested themselves, and neither they nor the methods' agreement should be read as a forecast of whether or where a film grows. Each surface is one small, ideal patch, which is taken to stay as it is. A rate is that of the most reactive site that was found, however scarce, so a face with few such sites can seem as reactive as one with many. Steps, grain boundaries, dirt, later reactions, the precursor's decomposition in the gas and the growth of nuclei are left out, so a ratio of first steps' rates isn't a film's selectivity."], "members": [{"member": "AlN(0001), with NH₂ on three in four of the top Al atoms and NH₃ on the rest", "note": "By r²SCAN+rVV10, on Cu(111) the precursor is taken up by reacting (Hf(OiPr)₄ → C₁₂H₂₇HfO₄* + H*, by C–H scission), at about 10^4 s⁻¹. On Cu(111) that holds only if the H that it loses doesn't return, which is unlikely unless it reacts further, as the step is uphill in free energy even with that H gone as H₂. On AlN the precursor is taken up by reacting (N–H* + Hf(OiPr)₄ → N–Hf(OiPr)₃* + iPrOH), at about 10^-1 s⁻¹. On AlN that reaction may have an easier way than the one that is given, so the rate may be too low. Its calculated uptake is at least tenfold faster on Cu(111) by all 3 methods. It's over 1 s⁻¹ on both by optB88-vdW. Its binding on AlN has these doubts. The bound molecule comes within 2.6 Å of its periodic image, so its energy includes that contact. Its reaction on AlN has these doubts. Another proposed path, which might be lower, came to nothing in DFT. On its path the molecule comes near its periodic image, so the values include that contact. A path with a saddle 0.35 eV lower was passed over, for its poorer product or its other stages.", "r²SCAN+rVV10": 5.5, "optB88-vdW": 3.6}, {"member": "amorphous Al₂O₃ with 7.2 OH per nm²", "note": "By r²SCAN+rVV10, on Cu(111) the precursor is taken up by reacting (Hf(OiPr)₄ → C₁₂H₂₇HfO₄* + H*, by C–H scission), at about 10^4 s⁻¹. On Cu(111) that holds only if the H that it loses doesn't return, which is unlikely unless it reacts further, as the step is uphill in free energy even with that H gone as H₂. On Al₂O₃ the precursor binds by 2.8 eV and stays, and is assumed to be taken up at every collision, which is an upper limit, as any barrier on its way in is left out. Its calculated uptake is within tenfold on the two by r²SCAN+rVV10 and optB88-vdW, but left undecided between the two by rev-vdW-DF2. It's over 1 s⁻¹ on both by all 3 methods. Its binding on Al₂O₃ has these doubts. One of the face's protons moved to, or well towards, another atom under the bound molecule. The binding includes that, and no barrier to it was searched for.", "r²SCAN+rVV10": 0.0, "optB88-vdW": -0.1}, {"member": "amorphous HfO₂ with 6.7 OH per nm²", "note": "By r²SCAN+rVV10, on Cu(111) the precursor is taken up by reacting (Hf(OiPr)₄ → C₁₂H₂₇HfO₄* + H*, by C–H scission), at about 10^4 s⁻¹. On Cu(111) that holds only if the H that it loses doesn't return, which is unlikely unless it reacts further, as the step is uphill in free energy even with that H gone as H₂. On HfO₂ the precursor binds by 3.5 eV and stays, and is assumed to be taken up at every collision, which is an upper limit, as any barrier on its way in is left out. Its calculated uptake is within tenfold on the two by r²SCAN+rVV10 and optB88-vdW, but left undecided between the two by rev-vdW-DF2. It's over 1 s⁻¹ on both by all 3 methods.", "r²SCAN+rVV10": 0.0, "optB88-vdW": -0.1}, {"member": "amorphous SiO₂ with 4.1 OH per nm²", "note": "By r²SCAN+rVV10, on Cu(111) the precursor is taken up by reacting (Hf(OiPr)₄ → C₁₂H₂₇HfO₄* + H*, by C–H scission), at about 10^4 s⁻¹. On Cu(111) that holds only if the H that it loses doesn't return, which is unlikely unless it reacts further, as the step is uphill in free energy even with that H gone as H₂. On SiO₂ the precursor is taken up by reacting (O–H* + Hf(OiPr)₄ → O–Hf(OiPr)₃* + iPrOH), at about 10^4 s⁻¹. Its calculated uptake is within tenfold on the two by r²SCAN+rVV10 and optB88-vdW, but left undecided between the two by rev-vdW-DF2. It's over 1 s⁻¹ on both by all 3 methods. Its reaction on SiO₂ has these doubts. Another proposed path, which might be lower, came to nothing in DFT.", "r²SCAN+rVV10": 0.0, "optB88-vdW": -0.1}, {"member": "amorphous Ta₂O₅ with 4.7 OH per nm²", "note": "By r²SCAN+rVV10, on Cu(111) the precursor is taken up by reacting (Hf(OiPr)₄ → C₁₂H₂₇HfO₄* + H*, by C–H scission), at about 10^4 s⁻¹. On Cu(111) that holds only if the H that it loses doesn't return, which is unlikely unless it reacts further, as the step is uphill in free energy even with that H gone as H₂. On Ta₂O₅ the precursor binds by 3.0 eV and stays, and is assumed to be taken up at every collision, which is an upper limit, as any barrier on its way in is left out. On Ta₂O₅ its bound state already has a bond far longer than in the gas, and so is partly reacted. Its calculated uptake is within tenfold on the two by r²SCAN+rVV10 and optB88-vdW, but left undecided between the two by rev-vdW-DF2. It's over 1 s⁻¹ on both by all 3 methods. Its binding on Ta₂O₅ has these doubts. The bound molecule has a bond far longer than in the gas (Hf–O, by 21%), so it's only loosely called whole.", "r²SCAN+rVV10": 0.0, "optB88-vdW": -0.1}, {"member": "amorphous TiO₂ with 4.1 OH per nm²", "note": "By r²SCAN+rVV10, on Cu(111) the precursor is taken up by reacting (Hf(OiPr)₄ → C₁₂H₂₇HfO₄* + H*, by C–H scission), at about 10^4 s⁻¹. On Cu(111) that holds only if the H that it loses doesn't return, which is unlikely unless it reacts further, as the step is uphill in free energy even with that H gone as H₂. On TiO₂ the precursor binds by 3.0 eV and stays, and is assumed to be taken up at every collision, which is an upper limit, as any barrier on its way in is left out. Its calculated uptake is within tenfold on the two by r²SCAN+rVV10 and optB88-vdW, but left undecided between the two by rev-vdW-DF2. It's over 1 s⁻¹ on both by all 3 methods.", "r²SCAN+rVV10": 0.0, "optB88-vdW": -0.1}, {"member": "methylated amorphous SiO₂ (a model of SiOCH), with 2.8 Si–CH₃ and 1.4 OH per nm²", "note": "By r²SCAN+rVV10, on Cu(111) the precursor is taken up by reacting (Hf(OiPr)₄ → C₁₂H₂₇HfO₄* + H*, by C–H scission), at about 10^4 s⁻¹. On Cu(111) that holds only if the H that it loses doesn't return, which is unlikely unless it reacts further, as the step is uphill in free energy even with that H gone as H₂. On SiOCH the precursor is taken up by reacting (O–H* + Hf(OiPr)₄ → O–Hf(OiPr)₃* + iPrOH), at about 10^4 s⁻¹. Its calculated uptake is within tenfold on the two by r²SCAN+rVV10 and optB88-vdW, but left undecided between the two by rev-vdW-DF2. It's over 1 s⁻¹ on both by all 3 methods.", "r²SCAN+rVV10": 0.0, "optB88-vdW": -0.1}, {"member": "β-Si₃N₄(0001) with 6.0 OH and 6.0 NH per nm²", "note": "By r²SCAN+rVV10, on Cu(111) the precursor is taken up by reacting (Hf(OiPr)₄ → C₁₂H₂₇HfO₄* + H*, by C–H scission), at about 10^4 s⁻¹. On Cu(111) that holds only if the H that it loses doesn't return, which is unlikely unless it reacts further, as the step is uphill in free energy even with that H gone as H₂. On hydroxylated Si₃N₄ the precursor is taken up by reacting (O–H* + Hf(OiPr)₄ → O–Hf(OiPr)₃* + iPrOH), at about 10^4 s⁻¹. Its calculated uptake is within tenfold on the two by r²SCAN+rVV10 and optB88-vdW, but left undecided between the two by rev-vdW-DF2. It's over 1 s⁻¹ on both by all 3 methods.", "r²SCAN+rVV10": 0.0, "optB88-vdW": -0.1}], "agreement": {"margin": 1.0, "optB88-vdW against r²SCAN+rVV10": {"on_each_member's_sign": {"agree": 1, "disagree": 0, "too_close_to_tell": 7}, "on_each_pair's_order": {"agree": 7, "disagree": 0, "too_close_to_tell": 21}, "mean_difference": -0.325, "mean_absolute_difference_as_percent_of_the_mean_size": null, "mean_absolute_difference_in_changes_between_members_as_percent_of_their_mean_size": 32.7}}}, {"quantity": "the precursor's binding energy on the first clean surface less that on the second, in eV, which is negative where the first binds it more strongly", "methods_and_checks": ["Plane-wave PAW DFT, on periodic slabs. Learned potentials quenched any glass and proposed the poses and paths, and r²SCAN+rVV10 refined the lowest, so it gives the structures, bond lengths and charges. The other functionals' energies are single points on those structures, with hybrids only where the slab has a gap. A lower pose or path may exist, and only a few sorts of first reaction were searched. This method's transition states missed our check against measurements: r²SCAN+rVV10 put 18 of 19, mostly of small molecules on silicon and metals, lower against the gas than experiments do, and was off by 0.38 eV on average (76% of their mean size, or 3.7 decades in a rate at 250 °C), and rev-vdW-DF2 by 0.30 eV (59%). A second check judged r²SCAN+rVV10's mean errors by pass marks that we fixed beforehand. Its measurements are mostly of small molecules, and its desorptions mostly of weakly bound ones, near 200 K. The 55 free-energy barriers to desorption from metals were 22% off, mostly too high, which passes, but is no better than guessing one value for all (rev-vdW-DF2 was 30% off, mostly too low, and misses). Without Au and Ag r²SCAN+rVV10's error is 32%, which would miss. The 31 on bare oxides and graphite were 18% off, which passes (rev-vdW-DF2 was 29% off, and misses). The 20 prefactors of desorption were 1.5 decades off, mostly too high, which only just passes, but is no better than guessing one value for all. The 16 free-energy barriers to a first reaction on metals were 26% off, mostly too low, which misses (rev-vdW-DF2 was 26% off, mostly too low, and misses). The 14 free-energy barriers to a layer's decomposition on metals were 51% off, mostly too high, which misses, and is no better than guessing one value for all (rev-vdW-DF2 was 50% off, and misses). The worst was four times too high, in a perfect layer that left its fragments no free site, and 3 more layers gave no value. The 10 chances that a precursor reacts at a collision were 4.2 decades off, too high in 8, which misses, and is no better than guessing one value for all (rev-vdW-DF2 was 4.0 decades off, too high in 8, and misses). About half of those references are our estimates from the dose that saturates a face, whereas the calculation is for its best site. The 12 chances that H₂ or CH₄ reacts at a collision with a metal were 1.6 decades off, too high in 12, which passes (rev-vdW-DF2 was 1.0 decades off, too high in 10, and passes). The 43 full layers' densities were 27% off, which misses. On metals the outcome was right for 42 of 43 molecules that react on heating, and 18 of 27 that leave whole, which misses. Another 5 of its slowest cases hadn't ended. No rate was checked for a precursor of Mo, Ru or Hf, on a native oxide, or for any precursor on a layer. These are calculated steps on ideal slabs, and no forecast of whether or where a film grows, even where the methods agree. A rule that we built on such steps called 22 of 50 published cases of selective deposition rightly (44%), where always saying “no selectivity” gets 25."], "members": [{"member": "AlN(0001), with NH₂ on three in four of the top Al atoms and NH₃ on the rest", "note": "Its binding on AlN has these doubts. The bound molecule comes within 2.6 Å of its periodic image, so its energy includes that contact.", "r²SCAN+rVV10": -0.59, "rev-vdW-DF2": -0.26, "optB88-vdW": -0.08}, {"member": "amorphous Al₂O₃ with 7.2 OH per nm²", "note": "Its binding on Al₂O₃ has these doubts. One of the face's protons moved to, or well towards, another atom under the bound molecule. The binding includes that, and no barrier to it was searched for.", "r²SCAN+rVV10": 0.82, "rev-vdW-DF2": 0.93, "optB88-vdW": 1.11}, {"member": "amorphous HfO₂ with 6.7 OH per nm²", "r²SCAN+rVV10": 1.47, "rev-vdW-DF2": 1.47, "optB88-vdW": 1.66}, {"member": "amorphous SiO₂ with 4.1 OH per nm²", "r²SCAN+rVV10": -0.31, "rev-vdW-DF2": 0.08, "optB88-vdW": 0.2}, {"member": "amorphous Ta₂O₅ with 4.7 OH per nm²", "note": "Its binding on Ta₂O₅ has these doubts. The bound molecule has a bond far longer than in the gas (Hf–O, by 21%), so it's only loosely called whole.", "r²SCAN+rVV10": 1.01, "rev-vdW-DF2": 0.98, "optB88-vdW": 1.29}, {"member": "amorphous TiO₂ with 4.1 OH per nm²", "r²SCAN+rVV10": 1.04, "rev-vdW-DF2": 1.06, "optB88-vdW": 1.31}, {"member": "methylated amorphous SiO₂ (a model of SiOCH), with 2.8 Si–CH₃ and 1.4 OH per nm²", "r²SCAN+rVV10": -0.57, "rev-vdW-DF2": -0.2, "optB88-vdW": -0.03}, {"member": "β-Si₃N₄(0001) with 6.0 OH and 6.0 NH per nm²", "r²SCAN+rVV10": -0.28, "rev-vdW-DF2": 0.02, "optB88-vdW": 0.16}], "agreement": {"margin": 0.05, "all methods": {"on_each_member's_sign": {"agree": 5, "disagree": 2, "too_close_to_tell": 1}, "on_each_pair's_order": {"agree": 24, "disagree": 0, "too_close_to_tell": 4}}, "rev-vdW-DF2 against r²SCAN+rVV10": {"on_each_member's_sign": {"agree": 6, "disagree": 1, "too_close_to_tell": 1}, "on_each_pair's_order": {"agree": 24, "disagree": 0, "too_close_to_tell": 4}, "mean_difference": 0.186, "mean_absolute_difference_as_percent_of_the_mean_size": 25.5, "mean_absolute_difference_in_changes_between_members_as_percent_of_their_mean_size": 21.5}, "optB88-vdW against r²SCAN+rVV10": {"on_each_member's_sign": {"agree": 5, "disagree": 2, "too_close_to_tell": 1}, "on_each_pair's_order": {"agree": 25, "disagree": 0, "too_close_to_tell": 3}, "mean_difference": 0.379, "mean_absolute_difference_as_percent_of_the_mean_size": 49.8, "mean_absolute_difference_in_changes_between_members_as_percent_of_their_mean_size": 16.3}}}]}